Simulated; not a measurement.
{"formula": "ZrZnAl", "space_group": "P-6m2", "property": "Bader charges", "method": {"name": "r²SCAN, with Bader's analysis of the density", "program": "our DFT code", "known_error": "In our tests on over 100 crystals, our DFT code's and VASP's mean charges of an element differed by 0.01 e in the median, and by about 0.3 e at most, in perchlorates, where our DFT code's match a calculation with all the electrons."}, "notes": ["A Bader charge is not an oxidation state: in a salt it's usually smaller, and in an alloy it also counts how the atoms share the space.", "Our own script averages the atoms' charges, and gives any maximum of the density on a bond between two like atoms of a non-metal or metalloid to those atoms.", "Electrons between the atoms, as in an electride, count as an atom's unless the density has a maximum there."], "structure": {"cell": {"a": 4.32, "c": 3.232}, "sites": [["Zr", "1a", 0, 0, 0], ["Zn", "1d", "1/3", "2/3", 0.5], ["Al", "1f", "2/3", "1/3", 0.5]], "relaxed_in": "r²SCAN", "starting_structure": "a calculated one from the Alexandria database"}, "values": {"mean_charges_e": {"Zr": 1.23, "Zn": -1.55, "Al": 0.33}, "mean_basin_volumes_Å3": {"Zr": 16.1, "Zn": 21.5, "Al": 14.7}}, "ground_state": {"method": "r²SCAN", "program": "our DFT code", "energy_above_hull_meV_per_atom": 11, "magnetic_order": "none"}, "notes_on_the_results": {"notes": ["The remaining notes are on the crystal's structure and ground state.", "The crystal lies 11 meV per atom above another structure of this formula, one built by analogy with a form of HfZnAl, in space group Imma."]}, "run_times": {"this_property": ["Our DFT code, r²SCAN single point with Bader charges (3 atoms, 5,120 k-points): 22 s on 4 vCPUs (AMD EPYC)."]}}